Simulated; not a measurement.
{"formula": "YScAu4", "space_group": "P4/mmm", "property": "electron–phonon coupling and superconductivity", "method": {"name": "Harmonic phonons and their coupling to the electrons by linear response in PBEsol, with spin–orbit coupling, and then the isotropic Eliashberg equations, with an assumed μ* of 0.13, the conventional value (arXiv:cond-mat/9604124), which we take at the phonons' root mean square energy", "program": "dft", "known_error": "In our tests on 11 heavy superconductors it gave 0.4 to 3.4 times the measured transition temperatures, and typically 0.8 times."}, "notes": ["The mesh of phonons stands for a supercell 13 Å wide. The electrons' smearing of 0.4 eV, with which the phonons were calculated, can hide a weak charge-density wave. For the sums over the Fermi surface, the phonons and their coupling were interpolated onto a much denser mesh.", "With an eighth of the points on the mesh for the Fermi surface, λ comes out within 1%. The full mesh's density of states is within 3% of the converged one. The phonons' own mesh wasn't refined. At q = (0, 0, 0.5), q = (0.5, 0, 0.5) and q = (0.5, 0.5, 0.5) in the reciprocal axes of the cell that is given, where a distortion would double the primitive cell, the phonons are merely interpolated, so an instability there could be missed.", "A transition temperature of zero means that none was found down to 0.1 K.", "It's in PBEsol since we don't run r²SCAN's linear response with spin–orbit coupling."], "caution": "Some of these results are doubtful; see the notes after them.", "structure": {"cell": {"a": 3.634, "c": 8.902}, "sites": [["Y", "1a", 0, 0, 0], ["Sc", "1d", 0.5, 0.5, 0.5], ["Au", "2g", 0, 0, 0.342], ["Au", "2h", 0.5, 0.5, 0.1737]], "relaxed_in": "r²SCAN", "starting_structure": "a calculated one from the Open Quantum Materials Database"}, "values": {"electron_phonon_coupling_lambda": 0.19, "lambda_by_the_element_that_moves": {"Y": 0.02, "Sc": 0.03, "Au": 0.14}, "three_lowest_branches_share_of_lambda_percent": 27, "most_strongly_coupled_share_of_the_zone_that_gives_half_of_lambda_percent": 42, "superconducting_temperature_K": 0.0, "superconducting_temperature_at_other_mu_star_K": {"0.10": 0, "0.16": 0}, "superconducting_temperature_anisotropic_K": 0.0, "sommerfeld_coefficient_with_phonon_enhancement_mJ_per_K2_per_mol_of_formula_units": 5.9, "states_of_both_spins_at_fermi_level_per_eV_per_atom": 0.35, "plasma_energy_eV": 4.3, "root_mean_square_fermi_speed_1e6_m_per_s": 0.62, "coupling_weighted_logarithmic_mean_phonon_energy_meV": 11, "coupling_weighted_root_mean_square_phonon_energy_meV": 15, "lambda_times_mean_square_phonon_energy_meV2": 41, "phonon_energy_below_which_half_of_lambda_lies_meV": 9.6, "highest_phonon_energy_meV": 30}, "ground_state": {"method": "r²SCAN", "program": "dft", "energy_above_hull_meV_per_atom": 16, "magnetic_order": "none"}, "notes_on_the_results": {"notes": ["The values aren't for the structure given, but for the one to which it relaxes again in PBEsol without spin–orbit coupling, where its volume is 2.9% smaller."]}, "run_times": {"this_property": ["PBEsol single point, 2 runs (6 atoms): 3 s (100 k-points) and 5 s (768 k-points) on 4 vCPUs (AMD EPYC).", "PBEsol relaxation (6 atoms, 300 k-points, 5 steps): 9 s on 4 vCPUs (AMD EPYC).", "PBEsol+SOC DFPT electron–phonon coupling with its ground state, Boltzmann resistivity and Eliashberg equations (6 atoms, 128 k-points, 16-point q-mesh, 3,456-point fine k- and q-mesh): 57 min on 60 vCPUs (Intel Xeon).", "Together these used 57 vCPU-hours."]}}